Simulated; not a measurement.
{"title": "First ligand exchange, on hydroxylated monoclinic HfO₂(-111), with 2.3 terminal OH and 2.3 bridging OH per nm²: GaMe₃ binds at O–H and loses Me as CH₄", "sort": "first ligand exchange", "process": "Steps of this sort occur in a precursor's half-cycle of atomic layer deposition. These molecules and this surface are one of many combinations that were calculated for comparison, and need not be a working process.", "equation": "O–H* + GaMe₃ → O–GaMe₂* + CH₄", "notation": "A star marks what is bound to the surface. Me is methyl.", "surface": "hydroxylated monoclinic HfO₂(-111), with 2.3 terminal OH and 2.3 bridging OH per nm²", "molecules": ["GaMe₃, trimethylgallium (TMGa)", "CH₄, methane"], "series": [{"series": "on several surfaces: GaMe₃ binds at X–H and loses Me as CH₄", "what_changes": "the surface", "here": "hydroxylated monoclinic HfO₂(-111), with 2.3 terminal OH and 2.3 bridging OH per nm²"}, {"series": "on hydroxylated monoclinic HfO₂(-111), with 2.3 terminal OH and 2.3 bridging OH per nm²: MMe₃ binds at O–H and loses Me as CH₄", "what_changes": "the central atom M", "here": "Ga"}, {"series": "on hydroxylated monoclinic HfO₂(-111), with 2.3 terminal OH and 2.3 bridging OH per nm²: GaL₃ binds at O–H and loses L as HL", "what_changes": "the ligand L", "here": "Me"}, {"series": "on hydroxylated monoclinic HfO₂(-111), with 2.3 terminal OH and 2.3 bridging OH per nm²: GaMe₃ loses one Me after another, the first as it arrives from the gas", "what_changes": "the number of ligands already lost", "here": 0}], "method": {"slab": "The slab was cut from the bulk crystal, with 3 trilayers, of which the lowest is held. Water was split on it, at places that were sought with the learned potential PET-MAD and ranked in r²SCAN+rVV10. Its back has the same ending, which is held too. The cell has r²SCAN+rVV10's own lattice constants. A terminal OH can lean over to bridge two Hf at almost no change of energy, so an adsorbate can move it. On the like face of ZrO₂ every OH is bridging. For this record DFT relaxed all but the 45 held atoms of the slab's 126 (Hf₃₆H₁₂O₇₈), in a periodic cell of 11.87 by 12.09 Å at 114° (1.31 nm²) that is 27.5 Å high. Any DFT that went into making the slab beforehand, as for its lattice constants, was done in our DFT code, another plane-wave PAW code.", "dft": "Plane-wave PAW DFT in VASP 6.6.1, with a cutoff of 500 eV, the Γ point alone, Gaussian smearing of 0.01 eV and a dipole correction. Each gas is one molecule in a box, at the same cutoff. The PAW datasets are VASP's C_GW_new, Ga_d, H_GW, Hf_sv_GW and O_GW_new, whose projectors are applied in real space on slabs. Structures were converged on r²SCAN+rVV10's own forces, to 0.03 eV/Å unless a doubt says otherwise, by our optimiser, in which a learned potential only chooses the next point. Each energy is then a single point from a fresh start, with its total moment held at a whole number. Where a closed shell on a slab had orbitals that polarise easily, or a narrow gap, a start with opposed moments was tried too, and a triplet if that won, if the gap was narrow or, in r²SCAN+rVV10, if one atom had filled and empty levels close together. A molecule with a small gap was tried at other total moments. Other methods began from r²SCAN+rVV10's moments, and on a slab kept an open shell's total. The lowest state is given, and that search can miss a lower one. The values in HSE06-D3(BJ), rev-vdW-DF2 and RPBE are such single points on r²SCAN+rVV10's structures, and not those methods' own minima or saddles. RPBE has no dispersion term, so can put a state that dispersion binds, as it does a large adsorbed molecule, far too high. Short launches in RPBE start each run, seed its spins, and print the charges of r²SCAN+rVV10's orbitals, which they then hold still. Their energies and forces, of which VASP can warn, aren't used.", "search": "Paths were searched with the potential PET-MAD (PET-MAD-S 1.6, learned from r²SCAN without spin), with D3(BJ) added. From 26 choices of reacting atoms it relaxed 224 poses with the bonds half made, tried to climb from 32 of them to saddles, and drove the bonds from 20 other starts, and found 42 paths, repeats included. The choices were of these sorts: at an OH bonded to one Hf, with that group's own hydrogen; at an OH bonded to two Hf, with that group's own hydrogen; at an OH bonded to two Hf, with the proton of a neighbour, an OH bonded to one Hf; at an OH bonded to one Hf, with the proton of a neighbour, an OH bonded to two Hf; at an O atom bonded to three Hf, with the proton of a neighbour, an OH bonded to two Hf; at an O atom bonded to three Hf, with the proton of a neighbour, an OH bonded to one Hf; at an OH bonded to one Hf, with that group's own hydrogen, from a start that also touches an O atom bonded to three Hf; at an OH bonded to two Hf, with that group's own hydrogen, from a start that also touches an OH bonded to one Hf; and 2 more. A second learned potential made 187 further searches for saddles and relaxed 200 poses of the adsorbed gas. 9 of the lowest paths were then tried in DFT. The record gives one that runs downhill from the gas if there is one, and otherwise the lowest, preferring those without side reactions. Each saddle has a negative curvature in DFT, and was followed down on both sides. A lower path, or another reaction altogether, may exist. Any barrier between the gas and the path's start wasn't searched for in DFT.", "zero_point_terms": "They are harmonic, from the vibrations of 20 atoms at and around the reacting bonds, with all the others held. Each is for r²SCAN+rVV10's own states, and needn't suit a method whose value is between others. DFT's are from central differences of 0.03 Å, which soften the turning of an X–H, so that a free H₂'s or HF's reads up to about 200i cm⁻¹. "}, "known_errors": ["This sort of step missed our check against measurements. Against 4 measured apparent activation energies, of silanes with silica's OH and of water with Al–CH₃, with zero-point terms added, r²SCAN+rVV10 was off by 0.27 eV on average (31% of their mean size), and too low in 2. On the same structures the error was 0.26 eV (30%) in HSE06-D3(BJ), 0.28 eV (33%) in rev-vdW-DF2, 0.48 eV (56%) in RPBE. Of 5 differences over 0.3 eV between those cases, r²SCAN+rVV10 had the right sign in 3, and was off by 0.45 eV (55%) on average. One reference was measured in supercritical CO₂, and one is our slope through two measured rates. No barrier of a metal precursor, or on a nitride, was checked. As a rough test of energies, one molecule's ligand exchanges in r²SCAN+rVV10 released this share of a whole cycle's measured heat, which includes the film's condensation: 72% for Al₂O₃. These checks, and any counts of repeated searches, are from calculations in our DFT code, another code. On our DFT code's structures for 81 cases, VASP's barriers and energies differed from that code's by a mean 0.016 eV in r²SCAN+rVV10 (1.4% of their mean size), by 0.009 eV or less in HSE06-D3(BJ) and RPBE (under 1%), and by 0.031 eV in rev-vdW-DF2 (3%). In the 38 quickest of 64 cases that were repeated whole, r²SCAN+rVV10's values differed by a median 0.013 eV (1%). But three of those searches ended with another path or site, and had values up to fourfold, or 1.5 eV, apart.", "In 97 random steps of this kind, searched with one potential, a second search with twice the tries found a path more than 0.1 eV lower, or one with no barrier, in 16, where barriers averaged 0.9 eV. Three slower ones hadn't ended, and neither search can find a mechanism that wasn't among its routes.", "In our DFT code, a finer k-mesh moved barriers and reaction energies by under 0.01 eV on average (under 1%), and by 0.17 eV at most.", "Energies are electronic ones, extrapolated to no smearing, with no zero-point, thermal or entropy terms and no spin–orbit coupling. They hold for this slab and coverage, and the slab's size wasn't varied for this case."], "doubts": ["Some of these results are doubtful; see the notes after them."], "reacting_bonds": {"site_and_mechanism": "at an OH bonded to two Hf, with the proton of a neighbour, an OH bonded to one Hf", "bonds_to_form": ["H124–C132", "Ga127–O115"], "bonds_to_break": ["O121–H124", "Ga127–C132"]}, "outcome": "One saddle was found on the path.", "values": [{"quantity": "barrier", "definition": "The energy of the saddle less that of the path's start.", "eV": {"r²SCAN+rVV10": 0.77, "HSE06-D3(BJ)": 0.74, "rev-vdW-DF2": 0.64, "RPBE": 0.27}, "agreement": "The slab's 3 methods with dispersion span 0.13 eV, or 17% of r²SCAN+rVV10's value.", "zero_point_term_to_add_eV": {"r²SCAN+rVV10": -0.12}}, {"quantity": "saddle's energy from the gas", "definition": "The energy of the saddle less that of the reactants apart. It's negative where the saddle lies below the gas's level.", "eV": {"r²SCAN+rVV10": -0.59, "HSE06-D3(BJ)": -0.6, "rev-vdW-DF2": -0.39, "RPBE": 0.64}, "agreement": "The slab's 3 methods with dispersion agree on the sign, and span 0.21 eV, or 36% of r²SCAN+rVV10's value. RPBE, without dispersion, has the opposite sign to r²SCAN+rVV10.", "zero_point_term_to_add_eV": {"r²SCAN+rVV10": -0.05}}, {"quantity": "reverse barrier", "definition": "The energy of the saddle less that of the path's end.", "eV": {"r²SCAN+rVV10": 0.9, "HSE06-D3(BJ)": 0.92, "rev-vdW-DF2": 0.92, "RPBE": 1.0}, "agreement": "The slab's 3 methods with dispersion span 0.02 eV, or 2% of r²SCAN+rVV10's value.", "zero_point_term_to_add_eV": {"r²SCAN+rVV10": -0.08}}, {"quantity": "largest rise", "definition": "Each method's own largest rise from one state to a later one, between the reactants and the products, among the states that it calculated. In r²SCAN+rVV10 it's from the path's start to the saddle.", "eV": {"r²SCAN+rVV10": 0.77, "HSE06-D3(BJ)": 0.74, "rev-vdW-DF2": 0.64, "RPBE": 0.64}, "agreement": "The slab's 3 methods with dispersion span 0.13 eV, or 17% of r²SCAN+rVV10's value.", "zero_point_term_to_add_eV": {"r²SCAN+rVV10": -0.12}}, {"quantity": "adsorption energy", "definition": "The energy of the path's start less that of the reactants apart. It's negative where the gas binds. The value includes a change of the surface's own, in which O115–H118 parted. Only places near the reacting sites were searched.", "eV": {"r²SCAN+rVV10": -1.36, "HSE06-D3(BJ)": -1.35, "rev-vdW-DF2": -1.03, "RPBE": 0.37}, "agreement": "The slab's 3 methods with dispersion agree on the sign, and span 0.33 eV, or 24% of r²SCAN+rVV10's value. RPBE, without dispersion, has the opposite sign to r²SCAN+rVV10.", "zero_point_term_to_add_eV": {"r²SCAN+rVV10": 0.08}}, {"quantity": "reaction energy", "definition": "The energy of the products apart less that of the reactants apart. It's negative where the step releases energy. The surface after was relaxed from this path's end, and may not be in its lowest form.", "eV": {"r²SCAN+rVV10": -1.16, "HSE06-D3(BJ)": -1.21, "rev-vdW-DF2": -1.08, "RPBE": -0.57}, "agreement": "The slab's 3 methods with dispersion agree on the sign, and span 0.13 eV, or 11% of r²SCAN+rVV10's value. RPBE, without dispersion, has the same sign as r²SCAN+rVV10.", "zero_point_term_to_add_eV": {"r²SCAN+rVV10": -0.01}}, {"quantity": "reaction energy to the lowest product found", "definition": "The same equation's energy, to the lowest product of a separate search over sites and conformers, which a learned potential proposed and DFT relaxed. No path to that product was calculated. This case's series take this value. Its route or site, before it relaxed: at an OH bonded to two Hf, with that group's own hydrogen, from a start that also touches an OH bonded to one Hf. In it O116 is bonded to Ga127, Hf91 and Hf107; O122 is bonded to H125, Ga127 and Hf98; Ga127 is bonded to O116, C132, O122 and C136.", "eV": {"r²SCAN+rVV10": -2.24, "HSE06-D3(BJ)": -2.24, "rev-vdW-DF2": -1.99, "RPBE": -1.34}, "agreement": "The slab's 3 methods with dispersion agree on the sign, and span 0.25 eV, or 11% of r²SCAN+rVV10's value. RPBE, without dispersion, has the same sign as r²SCAN+rVV10."}, {"quantity": "reaction energy before anything leaves", "definition": "The energy of the path's end less that of the reactants apart.", "eV": {"r²SCAN+rVV10": -1.49, "HSE06-D3(BJ)": -1.52, "rev-vdW-DF2": -1.31, "RPBE": -0.36}, "agreement": "The slab's 3 methods with dispersion agree on the sign, and span 0.21 eV, or 14% of r²SCAN+rVV10's value. RPBE, without dispersion, has the same sign as r²SCAN+rVV10.", "zero_point_term_to_add_eV": {"r²SCAN+rVV10": 0.04}}, {"quantity": "desorption energy of what leaves", "definition": "The energy of the products apart less that of the path's end. It includes the surface's relaxation afterwards, and no barrier to it was searched for.", "eV": {"r²SCAN+rVV10": 0.33, "HSE06-D3(BJ)": 0.31, "rev-vdW-DF2": 0.23, "RPBE": -0.22}, "agreement": "The slab's 3 methods with dispersion agree on the sign, and span 0.10 eV, or 30% of r²SCAN+rVV10's value. RPBE, without dispersion, has the opposite sign to r²SCAN+rVV10.", "zero_point_term_to_add_eV": {"r²SCAN+rVV10": -0.04}}], "rate_constants": {"about": "log₁₀ of rates in s⁻¹ over one saddle at one site, by harmonic transition-state theory. Each takes its method's energies, and r²SCAN+rVV10's quantum vibrations of the atoms that the zero-point terms cover, with those under 50 cm⁻¹ raised to that. The spread is that of the methods with dispersion. It isn't the whole error, since tunnelling, other paths, anharmonic motion and the other atoms' entropy are left out. None is given where a barrier is too low for the theory, or from a molecule that the method binds by under 3kT. They haven't been checked against measurements, and aren't rates of growth or etching.", "tables": [{"of": "From the gas over the saddle. It's for a free site and an ideal gas at 1 Torr, and holds while adsorbed molecules mostly desorb again. None is given where they would mostly fill the site.", "rates": [{"celsius": 200, "log10_per_second": {"r²SCAN+rVV10": null, "HSE06-D3(BJ)": null, "rev-vdW-DF2": 4.3, "RPBE": -6.7}}, {"celsius": 300, "log10_per_second": {"r²SCAN+rVV10": null, "HSE06-D3(BJ)": null, "rev-vdW-DF2": 3.6, "RPBE": -5.5}}, {"celsius": 400, "log10_per_second": {"r²SCAN+rVV10": 4.6, "HSE06-D3(BJ)": null, "rev-vdW-DF2": 3.1, "RPBE": -4.6}}]}, {"of": "From the path's start over the saddle. The molecule can desorb instead, so this doesn't rank gases by how readily they react.", "rates": [{"celsius": 100, "log10_per_second": {"r²SCAN+rVV10": 4.7, "HSE06-D3(BJ)": 5.1, "rev-vdW-DF2": 6.5, "RPBE": null}, "spread_in_decades": 1.8}, {"celsius": 200, "log10_per_second": {"r²SCAN+rVV10": 6.7, "HSE06-D3(BJ)": 6.9, "rev-vdW-DF2": 8.0, "RPBE": null}, "spread_in_decades": 1.3}, {"celsius": 300, "log10_per_second": {"r²SCAN+rVV10": 7.9, "HSE06-D3(BJ)": 8.2, "rev-vdW-DF2": 9.1, "RPBE": null}, "spread_in_decades": 1.2}, {"celsius": 400, "log10_per_second": {"r²SCAN+rVV10": 8.8, "HSE06-D3(BJ)": 9.0, "rev-vdW-DF2": 9.8, "RPBE": null}, "spread_in_decades": 1.0}]}, {"of": "Backwards from the path's end over the saddle. The molecule can desorb instead, so this doesn't rank gases by how readily they react.", "rates": [{"celsius": 100, "log10_per_second": {"r²SCAN+rVV10": 0.1, "HSE06-D3(BJ)": -0.1, "rev-vdW-DF2": -0.2, "RPBE": null}, "spread_in_decades": 0.3}, {"celsius": 200, "log10_per_second": {"r²SCAN+rVV10": 2.3, "HSE06-D3(BJ)": 2.1, "rev-vdW-DF2": 2.1, "RPBE": null}, "spread_in_decades": 0.2}, {"celsius": 300, "log10_per_second": {"r²SCAN+rVV10": 3.7, "HSE06-D3(BJ)": 3.6, "rev-vdW-DF2": 3.6, "RPBE": null}, "spread_in_decades": 0.1}, {"celsius": 400, "log10_per_second": {"r²SCAN+rVV10": 4.8, "HSE06-D3(BJ)": 4.7, "rev-vdW-DF2": 4.6, "RPBE": null}, "spread_in_decades": 0.2}]}]}, "notes": ["HSE06-D3(BJ)'s exact exchange is on VASP's coarser grid (PRECFOCK = Fast). "], "states": {"about": "All of these are r²SCAN+rVV10's, unless a key names another method. An atom's number is its place in the cell, and a bonded neighbour is any atom within about 1.3 times the sum of the covalent radii, which at a saddle can be a mere contact. Energies count from the surface before the step, with any arriving gas far away. An imaginary wavenumber is from DFT's curvature along a direction that the optimiser's model gave, so its size is roughly a lower limit. Stiff vibrations are the harmonic ones above 1300 cm⁻¹, of the atoms around the reacting bonds alone. A slab's gap and edges are those of the whole thin slab at its k-points, surface states and underside included, so they aren't the material's own. Where a molecule has no bound empty level, its LUMO is a state of its box. The dipole is the whole cell's, and is positive where its positive end is on top. Bader's charges are from VASP's smooth valence density, in basins that critic2 found, and in tests lay up to 0.23 e from those of our DFT code (about 6% of Si's, and 10% of H's). ", "in_order": [{"state": "the surface before the step", "is": "a minimum", "lengths_Å": {"O121–H124": 0.96}, "stiff_vibrations_per_cm": [3113, 3812], "bonded_neighbours_Å": {"O115": "H118 1.00, Hf108 2.12, Hf92 2.16", "O121": "H124 0.96, Hf97 2.04", "H124": "O121 0.96"}, "bader_charges_e": {"O115": -1.34, "O121": -1.29, "H124": 0.61}, "gap_eV": {"r²SCAN+rVV10": 4.84, "HSE06-D3(BJ)": 5.93}, "band_edges_from_the_vacuum_eV": {"r²SCAN+rVV10": {"highest_filled": -7.02, "lowest_empty": -2.18}, "HSE06-D3(BJ)": {"highest_filled": -7.75, "lowest_empty": -1.82}}, "dipole_e_Å": 0.01}, {"state": "the arriving gas", "is": "a molecule of GaC₃H₉", "lengths_Å": {"Ga127–C132": 1.96}, "bonded_neighbours_Å": {"Ga127": "C128 1.96, C136 1.96, C132 1.96", "C132": "H134 1.09, H135 1.09, H133 1.10, Ga127 1.96"}, "bader_charges_e": {"Ga127": 1.25, "C132": -0.36}, "homo_lumo_gap_eV": {"r²SCAN+rVV10": 5.4, "HSE06-D3(BJ)": 6.14}}, {"state": "the path's start", "is": "a minimum", "energy_eV": -1.36, "lengths_Å": {"H124–C132": 3.37, "Ga127–O115": 1.99, "O121–H124": 1.02, "Ga127–C132": 2.08}, "bonded_neighbours_Å": {"O115": "Ga127 1.99, Hf92 2.08, Hf108 2.13", "O121": "H118 0.97, H124 1.02, Hf97 2.23", "H124": "O121 1.02", "Ga127": "C136 1.97, C128 1.99, C132 2.08, O115 1.99", "C132": "H133 1.09, H134 1.10, H135 1.10, Ga127 2.08, Hf108 2.65"}, "bader_charges_e": {"O115": -1.32, "O121": -1.35, "H124": 0.69, "Ga127": 1.39, "C132": -0.48, "sum over the atoms from the gas": -0.02}, "gap_eV": {"r²SCAN+rVV10": 4.15, "HSE06-D3(BJ)": 5.06}, "dipole_e_Å": 0.03, "other_bonds_since_the_reactants": "Hf108–C132 and H118–O121 formed, and O115–H118 parted"}, {"state": "the saddle", "is": "a saddle", "energy_eV": -0.59, "lengths_Å": {"H124–C132": 1.43, "Ga127–O115": 1.92, "O121–H124": 1.22, "Ga127–C132": 2.22}, "angles_deg": {"O121–H124–C132": 165, "Ga127–C132–H124": 71, "C132–Ga127–O115": 102}, "imaginary_wavenumber_per_cm": 979, "bonded_neighbours_Å": {"O115": "Ga127 1.92, Hf108 2.07, Hf92 2.07", "O121": "H118 0.96, H124 1.22, Hf97 2.11", "H124": "O121 1.22", "Ga127": "O115 1.92, C136 1.96, C128 1.97, C132 2.22", "C132": "H135 1.10, H134 1.10, H133 1.10, Ga127 2.22"}, "bader_charges_e": {"O115": -1.3, "O121": -1.3, "H124": 0.49, "Ga127": 1.43, "C132": -0.45}, "gap_eV": {"r²SCAN+rVV10": 4.3, "HSE06-D3(BJ)": 5.24}, "dipole_e_Å": 0.08, "other_bonds_since_the_reactants": "H118–O121 formed, and O115–H118 parted"}, {"state": "the path's end", "is": "a minimum", "energy_eV": -1.49, "lengths_Å": {"H124–C132": 1.09, "Ga127–O115": 1.85, "O121–H124": 2.75, "Ga127–C132": 3.13}, "bonded_neighbours_Å": {"O115": "Ga127 1.85, Hf92 2.11, Hf108 2.11", "O121": "H118 0.96, Hf97 1.99", "H124": "C132 1.09", "Ga127": "O115 1.85, C136 1.94, C128 1.95", "C132": "H133 1.09, H134 1.09, H124 1.09, H135 1.10"}, "bader_charges_e": {"O115": -1.31, "O121": -1.27, "H124": 0.05, "Ga127": 1.41, "C132": -0.03}, "gap_eV": {"r²SCAN+rVV10": 4.74, "HSE06-D3(BJ)": 5.73}, "dipole_e_Å": 0.36, "other_bonds_since_the_reactants": "H118–O121 formed, and O115–H118 parted"}, {"state": "the surface after the step", "is": "a minimum", "lengths_Å": {"Ga127–O115": 1.85}, "bonded_neighbours_Å": {"O115": "Ga127 1.85, Hf108 2.11, Hf92 2.14", "O121": "H118 0.96, Hf97 1.99", "Ga127": "O115 1.85, C136 1.94, C128 1.95"}, "bader_charges_e": {"O115": -1.31, "O121": -1.27, "Ga127": 1.4}, "gap_eV": {"r²SCAN+rVV10": 4.72, "HSE06-D3(BJ)": 5.71}, "band_edges_from_the_vacuum_eV": {"r²SCAN+rVV10": {"highest_filled": -6.57, "lowest_empty": -1.85}, "HSE06-D3(BJ)": {"highest_filled": -7.25, "lowest_empty": -1.53}}, "dipole_e_Å": 0.28, "other_bonds_since_the_reactants": "H118–O121 formed, and O115–H118 parted"}, {"state": "the leaving gas", "is": "a molecule of CH₄", "lengths_Å": {"H124–C132": 1.09}, "bonded_neighbours_Å": {"H124": "C132 1.09", "C132": "H134 1.09, H124 1.09, H133 1.09, H135 1.09"}, "bader_charges_e": {"H124": -0.01, "C132": 0.06}, "homo_lumo_gap_eV": {"r²SCAN+rVV10": 9.67, "HSE06-D3(BJ)": 10.15}}]}, "structures": {"about": "Positions in Å of the reacting groups and the atoms that hold them, with the vacuum along +z. The slab is periodic in its plane, so two bonded atoms may be printed a cell apart. The minima and saddles are r²SCAN+rVV10's.", "the path's start": "Hf92 7.70 5.37 14.52; Hf97 8.25 9.30 14.70; Hf108 4.99 7.16 15.16; O115 6.71 6.31 16.08; H118 8.81 8.29 17.21; O121 7.98 8.48 16.75; H124 7.48 7.60 16.63; Ga127 5.85 5.75 17.79; C128 5.18 3.88 17.83; H129 5.05 3.55 18.86; H130 5.88 3.16 17.38; H131 4.18 3.77 17.37; C132 4.32 7.15 17.72; H133 4.63 8.20 17.86; H134 3.95 6.82 18.70; H135 3.39 7.17 17.13; C136 7.18 6.31 19.13; H137 7.19 7.39 19.27; H138 6.99 5.85 20.10; H139 8.18 5.99 18.82", "the saddle": "Hf92 7.71 5.38 14.54; Hf97 8.26 9.31 14.76; Hf108 5.03 7.14 15.06; O115 6.67 6.34 16.05; H118 8.91 8.84 17.29; O121 8.08 9.06 16.85; H124 7.14 8.65 17.50; Ga127 6.80 6.50 17.96; C128 5.29 5.44 18.65; H129 5.28 5.38 19.74; H130 5.35 4.43 18.25; H131 4.33 5.88 18.33; C132 5.95 8.53 18.30; H133 6.11 9.62 18.31; H134 5.89 8.26 19.36; H135 4.96 8.39 17.86; C136 8.66 6.40 18.60; H137 8.78 6.98 19.52; H138 8.93 5.36 18.82; H139 9.37 6.76 17.85", "the path's end": "Hf92 7.74 5.38 14.48; Hf97 8.26 9.32 14.85; Hf108 5.03 7.14 15.07; O115 6.71 6.32 16.06; H118 8.85 9.25 17.37; O121 8.07 9.38 16.83; H124 5.74 8.24 17.75; Ga127 7.14 5.72 17.76; C128 5.93 4.29 18.30; H129 5.82 4.22 19.39; H130 6.32 3.34 17.92; H131 4.96 4.47 17.84; C132 4.89 7.83 18.31; H133 4.18 8.63 18.51; H134 5.24 7.40 19.25; H135 4.37 7.04 17.75; C136 8.67 6.58 18.58; H137 8.35 7.29 19.35; H138 9.32 5.83 19.05; H139 9.24 7.12 17.82"}, "notes_on_the_results": {"doubts": ["By the path's start, O115–H118 parted too. The equation doesn't show that, and the energies include it."]}, "run_times": ["search for the step's paths with the learned potential PET-MAD and D3(BJ) (139 atoms): 10,600 s on 16 vCPUs (AMD EPYC).", "first guesses at the step's saddles with the learned potential PET-MAD and D3(BJ) (139 atoms): 605 s on 16 vCPUs (AMD EPYC).", "searches for saddles and their ends with a learned potential, and not DFT, 3 runs (139 atoms): 45 to 309 s each on one shared H100.", "turning groups about their bonds, with no energies: 3 s on 4 vCPUs (AMD EPYC).", "relaxations with a learned potential, and not DFT, 2 runs (134 to 139 atoms): 41 to 67 s each on one shared H100.", "checks of the proposed structures with the learned potential PET-MAD and D3(BJ), 2 runs (139 atoms): 140 to 544 s each on 8 vCPUs (AMD EPYC).", "r²SCAN+rVV10 relaxation in VASP, with the learned potential PET-MAD choosing the steps, 10 runs (126 to 139 atoms): 644 to 2,498 s each on 32 vCPUs (AMD EPYC, Intel Xeon).", "r²SCAN+rVV10 single point in VASP, after a rough start in RPBE, 13 runs (126 to 139 atoms): 356 to 971 s each on 32 vCPUs (AMD EPYC, Intel Xeon).", "r²SCAN+rVV10 relaxation of a molecule in VASP, with the learned potential PET-MAD choosing the steps, 3 runs (5 to 13 atoms): 69 to 440 s each on 8 vCPUs (AMD EPYC).", "r²SCAN+rVV10 single point of a molecule in VASP, after a rough start in RPBE, 3 runs (5 to 13 atoms): 110 to 241 s each on 8 vCPUs (AMD EPYC).", "r²SCAN+rVV10 search for saddles and their ends in VASP, with the learned potential PET-MAD choosing the steps (139 atoms): 32,856 s on 32 vCPUs (AMD EPYC).", "search for the lowest product with the learned potential PET-MAD and D3(BJ) (139 atoms): 604 s on 16 vCPUs (AMD EPYC).", "rev-vdW-DF2 single point in VASP, after a rough start in RPBE, 6 runs (126 to 139 atoms): 540 to 1,236 s each on 16 vCPUs (AMD EPYC).", "RPBE single point in VASP, after a rough start in RPBE, 6 runs (126 to 139 atoms): 353 to 943 s each on 16 vCPUs (AMD EPYC, Intel Xeon).", "HSE06-D3(BJ) single point in VASP, after a rough start in RPBE, 6 runs (126 to 139 atoms): 1,048 to 2,394 s each on 32 vCPUs (AMD EPYC, Intel Xeon).", "rev-vdW-DF2 single point of a molecule in VASP, after a rough start in RPBE, 2 runs (5 to 13 atoms): 28 to 92 s each on 8 vCPUs (AMD EPYC).", "RPBE single point of a molecule in VASP, after a rough start in RPBE, 2 runs (5 to 13 atoms): 16 to 66 s each on 8 vCPUs (AMD EPYC, Intel Xeon).", "HSE06-D3(BJ) single point of a molecule in VASP, after a rough start in RPBE, 2 runs (5 to 13 atoms): 25 to 95 s each on 8 vCPUs (AMD EPYC, Intel Xeon).", "r²SCAN+rVV10 force constants by finite differences in VASP, 5 runs (126 to 139 atoms): 14,035 to 19,776 s each on 32 vCPUs (AMD EPYC).", "r²SCAN+rVV10 force constants by finite differences in VASP, 2 runs (5 to 13 atoms): 495 to 6,270 s each on 8 vCPUs (AMD EPYC, Intel Xeon)."]}